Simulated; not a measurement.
{"formula": "Zr2MnIn", "space_group": "Pmma", "property": "magnetic ground state among collinear orders", "method": {"name": "r²SCAN", "program": "dft", "known_error": "On metals of V to Ni other than oxides and halides in our tests, it told rightly whether a magnet has a net moment or is an antiferromagnet in 82 of 96, made strong magnets' net moments 14% too large on average, and gave moments to 13 of 22 that have no magnetic order. Its competing phases and elements may have used any of our builds. Put on one zero, their energies agreed within 0.13 meV per atom in nine of ten, but about one magnetic run in fifty ended in another state."}, "notes": ["The moments are spins alone, and a site's is that within a sphere whose radius is about 0.4 of its atom's shortest bond.", "Plain r²SCAN's moments in the antiferromagnetic metals that we tested were about right where the measured ones are large, but 1 to 2 μB too high where those are about 2 μB or less. Plain r²SCAN also gives moments, small or large, to many metals that have no magnetic order."], "caution": "Some of these results are doubtful; see the notes after them.", "values": {"magnetic_order": "antiferromagnetic", "kind_of_order_is_decided_in_this_method": false, "net_moment_μB_per_formula_unit": 0.0, "site_moments_μB": {"Zr": [0.31, -0.31], "Mn": [3.65, -3.65]}, "list_of_orders_from_another_structure_or_filling": [{"order": "parallel spins, with some smaller moments reversed", "energy_meV_per_magnetic_atom": 0}, {"order": "spins opposed in none of the Mn–Mn pairs at 3.39 Å, none at 4.79 Å and all at 7.09 Å", "energy_meV_per_magnetic_atom": 9.6}, {"order": "spins opposed in 1/4 of the Mn–Mn pairs at 3.39 Å, half at 4.79 Å and none at 7.09 Å", "energy_meV_per_magnetic_atom": 136}, {"order": "spins opposed in half of the Mn–Mn pairs at 3.39 Å, half at 4.79 Å and all at 7.09 Å", "energy_meV_per_magnetic_atom": 208}, {"order": "spins opposed in all of the Mn–Mn pairs at 3.39 Å, none at 4.79 Å and all at 7.09 Å", "energy_meV_per_magnetic_atom": 287}]}, "structure": {"cell": {"a": 4.798, "b": 6.734, "c": 5.126}, "sites": [["Zr", "4k", 0.25, 0.2267, 0.2134], ["Mn", "2e", 0.25, 0, 0.6645], ["In", "2f", 0.25, 0.5, 0.7162]], "relaxed_in": "r²SCAN", "starting_structure": "a calculated one from the Alexandria database"}, "ground_state": {"method": "r²SCAN", "program": "dft", "energy_above_hull_meV_per_atom": 104}, "notes_on_the_results": {"notes": ["By their coarse meshes of k-points, the list's energies can be several meV off.", "The runs in the list of orders had another structure, spin state or filling of the orbitals than the ground state, so their energies don't measure the coupling of its spins.", "The crystal's relaxation began in space group P4/mmm with 4 atoms in the primitive cell, and didn't keep that symmetry.", "The magnetic order is undecided, since the orders that were compared may have ended in different structures or states. The values are for the one that ends lowest. Spins are parallel out to 2.93 Å, and opposed in all of the Mn–Mn pairs at 4.19 Å and in none at 4.80 Å. The spins form (001) layers 1.7 to 3.4 Å apart, two up and two down. In the usual tetragonal axes of the undistorted crystal, they are (110) layers.", "This is the lowest state found from 19 collinear starts. The list's distances and energies, per Mn, are from rougher runs with fewer k-points, on the structure to which parallel spins first relaxed. The order that ends lowest has half at 3.39 Å, half at 4.79 Å and none at 7.09 Å opposed. With the two compared states relaxed and with the full k-points, this state lies 31 meV per Mn below parallel spins. The list leaves out further rough runs on this state's own structure, in which the closest order of another kind lies 55 meV per Mn above it. The list leaves out further states, from +210 up.", "This order ends lower than any in the list, after a relaxation that strains the crystal by up to 6.8% and shifts atoms by up to 0.41 Å.", "Parallel spins end 46 meV per Mn lower from a later start than from their first one, which may come from another structure, other moments or another filling of the orbitals."]}}